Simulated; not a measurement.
{"formula": "AlSb", "crystal": "AlSb", "space_group": "F-43m", "property": "how much a point defect lowers the lattice thermal conductivity", "of": {"defect": "P on Sb's site", "site": "4c (0.25, 0.25, 0.25)", "charge": 0, "unpaired_electrons": 0, "guest's_distance_from_that_site_in_r²SCAN_Å": 0.0, "masses_amu": {"P": 31.0, "Sb": 121.8}, "1e20_per_cm3_as_percent_of_the_atoms": 0.3}, "series": ["Defects on Sb's site in AlSb, at a charge of 0, as scatterers of heat", "P on Sb's site in AlSb, at each charge, as a scatterer of heat", "P on Sb's site in different crystals, at a charge of 0, as a scatterer of heat"], "method": {"programs": "VASP 6.6.1 for the forces, phono3py 4.13 for three-phonon scattering and the Boltzmann equation, FourPhonon 1.3 for four-phonon scattering, and our own scripts for the sum over the three lowest branches, isotope scattering (by Tamura's formula), relaxations, force constants and T-matrix", "steps": ["The defect's spin and starting structure were taken from a separate search of ours in VASP, among several structures. By that search's energies in r²SCAN+rVV10, set against HSE06's band edges, this is its stable charge for Fermi levels from 0 to 1.76 eV above the valence-band top, in a gap of 1.76 eV.", "It was relaxed in r²SCAN in supercells of 64 and 216 sites, and from r²SCAN's structure in HSE06 and in PBEsol in 64, each at that method's own lattice constants. Since one k-point can distort a defect in the small supercell, r²SCAN relaxed it there with 4 symmetric ones, and the force that one alone then leaves was taken out of the other two methods' relaxations. Its distances and stretching constants are given for the large supercell in r²SCAN, and for the small one in the other two.", "In each of those, force constants were calculated for the guest and its first neighbours, and for any far-moved or spin-bearing atoms and their neighbours, by moves of ±0.02 Å, with symmetry used for equivalent atoms. In r²SCAN's small supercell that was done for the nearest 17 atoms, out to about the second neighbours, and every method takes the outer ones' part from there. HSE06 and PBEsol take the change from the small supercell to the large one from r²SCAN. Further out, to about 12 Å, the change in the force constants comes from the defect's strain and the pure crystal's third-order constants.", "Each phonon's rate of scattering is the T-matrix's, which holds to all orders for one defect in an endless crystal (after Mingo and others, 2010). It's averaged over the defect's orientations, multiplied by the concentration, and added to the phonon's other rates. A rate that is given for a frequency is a weighted mean over the phonons within about 12% of it, each scaled to it as the fourth power (or within about 20% and as the square, for the pure crystal's). So near a sharp resonance it can be far from the rate at that very frequency. Mass and bonds interfere, so their separate parts don't add up to the whole. A resonance here is a frequency at which one scattering channel's phase shift rises through an odd multiple of π/2, where that channel scatters as strongly as it can. It may be sharp or very broad, and is counted only if the shift goes on by at least 0.1π before it falls back. The shifts are found with the crystal's spectrum smoothed over about 0.2% of its highest frequency, so a resonance that needs a sharper feature of that spectrum, such as a flat band's edge, isn't counted. In 200 tests on coarser grids of frequencies and wavevectors, 96% gave the same result within 3%. In the others the lowest resonance moved by up to 60%, or was found on only one grid.", "The pure crystal was relaxed in each method, at 0 K and with no thermal expansion. HSE06's was relaxed in r²SCAN with the hybrid's change in the forces and stress added, as found in a supercell of 64 atoms.", "Its harmonic force constants come from moving each atom by ±0.02 Å, in r²SCAN in a supercell of 216 atoms. HSE06's and PBEsol's are those, plus the method's own difference from r²SCAN in 64 atoms. Each supercell has one k-point, away from Γ, and a cutoff of 420 eV. The dipoles' long-range part has VASP's Born charges in PBEsol, and the electronic permittivity in r²SCAN from our DFT code. It's multiplied by 1.05 in HSE06 and 0.91 in PBEsol, as fitted to their distant force constants.", "Its third- and fourth-order constants were fitted to the forces in small, randomly shaken supercells, in r²SCAN and in PBEsol. HSE06 has no fit of its own. It takes r²SCAN's, with the third order multiplied by 1.04, the ratio of the two methods' cubic forces in one shaken supercell.", "The conductivity is the lattice's alone, with three-phonon, four-phonon and natural isotope scattering, and is a mean over directions unless one is named. Relaxation times were summed over a mesh of 29,791 wavevectors, except in the three lowest branches, which our own script summed over 6,000 distinct ones that crowd towards Γ. There the three- and four-phonon rates are interpolated, with the three-phonon ones near Γ calculated on meshes two and four times as fine. For longer waves than were calculated, both are taken to fall as the square of the frequency. What the full solution of the Boltzmann equation adds to the relaxation times' result was taken from a mesh of 9,261 wavevectors, and the tunnelling between branches was added."], "known_error": "This method missed our pass mark against measurements at 300 K. For 11 impurities that give few free carriers, r²SCAN's added thermal resistivity is typically off by a factor of 1.6, either way, where the mark was 1.5. The worst three are off by 2.5 to 3, and the conductivity itself typically by 22%. Of 21 pairs of their samples that differ clearly, 15 are in the right order. A twelfth impurity gave no result. The change in the force constants is cut off beyond the nearest atoms, in every method alike. Against r²SCAN's own forces for a frozen sound wave, on ten dopants, that put the bonds' part of the scattering off by about 10% in the middle of the acoustic band, and by a typical factor of 1.5 (2.7 at worst) at the lowest frequencies tested, either way. Against published calculations of 12 defects, r²SCAN's added resistivity is within 40% for nine. For three shallow dopants it's about two to four times smaller than theirs, which we haven't explained."}, "results": {"r²SCAN": {"mean_conductivity_at_300_K_W_per_m_K": {"pure": 62.6, "1e17 per cm³": 62.4, "1e18 per cm³": 61.0, "1e19 per cm³": 51.9, "1e20 per cm³": 30.8, "1e21 per cm³": 12.1}, "defects_per_cm3_that_lower_it_by": {"a tenth": 4.8e+18, "half": 9.5e+19}, "with_1e20_defects_per_cm3": {"fall_at_300_K_percent": 51, "added_thermal_resistivity_at_300_K_m_K_per_kW": 17, "conductivity_at_300_K_with_part_of_the_scattering_W_per_m_K": {"the change of mass alone": 33.8, "the change of the bonds alone": 44.9}, "other_conductivities_W_per_m_K": {"at 200 K": {"pure": 104, "with_defects": 43.1}, "at 400 K": {"pure": 42.9, "with_defects": 24.1}, "at 600 K": {"pure": 25.1, "with_defects": 16.7}, "with boundaries that limit free paths to 20 nm, at 300 K": {"pure": 6.33, "with_defects": 4.6}, "with boundaries that limit free paths to 100 nm, at 300 K": {"pure": 17.9, "with_defects": 9.8}, "with boundaries that limit free paths to 1000 nm, at 300 K": {"pure": 42.6, "with_defects": 19.3}}, "below_which_half_of_the_heat_is_carried_by_relaxation_times_at_300_K": {"frequency_THz": {"pure": 1.9}, "free_path_nm": {"pure": 350}}, "mean_scattering_rates_of_phonons_at_300_K_per_ns": {"0.5 THz": {"by_the_defects": 0.042, "by_their_mass_alone": 0.036, "by_their_bonds_alone": 0.0057, "in_the_pure_crystal": 1.5}, "1 THz": {"by_the_defects": 0.74, "by_their_mass_alone": 0.59, "by_their_bonds_alone": 0.14, "in_the_pure_crystal": 2.8}, "1.5 THz": {"by_the_defects": 5.7, "by_their_mass_alone": 3.7, "by_their_bonds_alone": 1.8, "in_the_pure_crystal": 8.6}, "2 THz": {"by_the_defects": 26, "by_their_mass_alone": 15, "by_their_bonds_alone": 14, "in_the_pure_crystal": 19}, "3 THz": {"by_the_defects": 88, "by_their_mass_alone": 76, "by_their_bonds_alone": 43, "in_the_pure_crystal": 14}}}, "lowest_resonance": {"frequency_THz": 3.2}, "the_guest's_neighbours": [{"to": "4 Al", "distance_Å": 2.45, "stretching_constant_eV_per_Å2": 4.5}], "Sb's_neighbours_in_the_pure_crystal": [{"to": "4 Al", "distance_Å": 2.68, "stretching_constant_eV_per_Å2": 5.0}], "principal_stiffnesses_against_moving_that_atom_alone_eV_per_Å2": {"P": [9.4, 9.4, 9.4], "Sb in the pure crystal": [9.1, 9.1, 9.1]}}, "PBEsol": {"mean_conductivity_at_300_K_W_per_m_K": {"pure": 40.7, "1e17 per cm³": 40.6, "1e18 per cm³": 40.3, "1e19 per cm³": 37.4, "1e20 per cm³": 25.6, "1e21 per cm³": 10.7}, "defects_per_cm3_that_lower_it_by": {"a tenth": 1.3e+19, "half": 2.1e+20}, "with_1e20_defects_per_cm3": {"fall_at_300_K_percent": 37, "added_thermal_resistivity_at_300_K_m_K_per_kW": 14, "conductivity_at_300_K_with_part_of_the_scattering_W_per_m_K": {"the change of mass alone": 27.9, "the change of the bonds alone": 33.8}, "other_conductivities_W_per_m_K": {"at 200 K": {"pure": 68.7, "with_defects": 37.0}, "at 400 K": {"pure": 28.0, "with_defects": 19.5}, "at 600 K": {"pure": 16.6, "with_defects": 13.0}, "with boundaries that limit free paths to 20 nm, at 300 K": {"pure": 5.02, "with_defects": 3.82}, "with boundaries that limit free paths to 100 nm, at 300 K": {"pure": 12.2, "with_defects": 7.72}, "with boundaries that limit free paths to 1000 nm, at 300 K": {"pure": 25.9, "with_defects": 15.4}}, "below_which_half_of_the_heat_is_carried_by_relaxation_times_at_300_K": {"frequency_THz": {"pure": 1.3}, "free_path_nm": {"pure": 400}}, "mean_scattering_rates_of_phonons_at_300_K_per_ns": {"0.5 THz": {"by_the_defects": 0.052, "by_their_mass_alone": 0.044, "by_their_bonds_alone": 0.0078, "in_the_pure_crystal": 1.7}, "1 THz": {"by_the_defects": 1.0, "by_their_mass_alone": 0.75, "by_their_bonds_alone": 0.22, "in_the_pure_crystal": 3.1}, "1.5 THz": {"by_the_defects": 11, "by_their_mass_alone": 6.6, "by_their_bonds_alone": 4.8, "in_the_pure_crystal": 17}, "2 THz": {"by_the_defects": 54, "by_their_mass_alone": 29, "by_their_bonds_alone": 34, "in_the_pure_crystal": 35}, "3 THz": {"by_the_defects": 130, "by_their_mass_alone": 100, "by_their_bonds_alone": 46, "in_the_pure_crystal": 35}}}, "lowest_resonance": {"frequency_THz": 2.9}, "the_guest's_neighbours": [{"to": "4 Al", "distance_Å": 2.45, "stretching_constant_eV_per_Å2": 4.5}], "Sb's_neighbours_in_the_pure_crystal": [{"to": "4 Al", "distance_Å": 2.67, "stretching_constant_eV_per_Å2": 5.0}], "principal_stiffnesses_against_moving_that_atom_alone_eV_per_Å2": {"P": [9.1, 9.1, 9.1], "Sb in the pure crystal": [8.7, 8.7, 8.7]}}}, "structure": {"host": {"cell_in_Å": {"r²SCAN": {"a": 6.184}, "PBEsol": {"a": 6.169}}, "sites_in_r²SCAN": [["Al", "4a", 0.0, 0.0, 0.0], ["Sb", "4c", 0.25, 0.25, 0.25]], "starting_structure": "a measured one from the Crystallography Open Database"}, "the_guest's_place_in_r²SCAN_as_fractions_of_the_cell": [0.25, 0.25, 0.25], "nearby_atoms_in_r²SCAN_in_Å_from_the_guest_with_x_along_a_and_y_in_the_plane_of_a_and_b": [["P", 0.0, 0.0, 0.0], ["Al", -1.41, -1.41, -1.41], ["Al", 1.41, 1.41, -1.41], ["Al", 1.41, -1.41, 1.42], ["Al", -1.41, 1.41, 1.41], ["Sb", 3.04, 3.04, 0.0], ["Sb", -3.04, -3.04, 0.0], ["Sb", -3.04, 0.0, -3.04], ["Sb", 0.0, 3.05, -3.04], ["Sb", 3.04, 0.0, 3.05], ["Sb", 3.04, -3.04, 0.01], ["Sb", 0.0, -3.04, -3.04], ["Sb", 3.04, 0.0, -3.04], ["Sb", -3.04, 3.04, 0.0], ["Sb", -3.04, 0.0, 3.04], ["Sb", 0.0, 3.04, 3.04], ["Sb", 0.0, -3.04, 3.05]]}, "notes": {"on all the methods": ["These values are for this defect alone, spread at random, with no clusters or precipitates. The higher concentrations may be far more than the crystal can dissolve.", "Spin–orbit coupling is left out.", "In r²SCAN, the added resistivity at 1e20 per cm³ changes by 0.79% without the finest mesh of wavevectors, by relaxation times, and by 2% if the second neighbours' own force constants come from the strain alone.", "The pure crystal's own force constants and scattering rates were calculated once beforehand, in 218 core-hours, which the runs below leave out."], "on PBEsol": ["Left free, it lost some of the symmetry of r²SCAN's structure in the small supercell, but gained only 1 meV by that. The single k-point lacks that symmetry too and is the likely cause, so it was relaxed again with the symmetry held, and that is the structure used."]}, "run_times": ["r²SCAN relaxation in VASP, 10 runs (64 to 216 atoms): 530 to 3,049 s each on 32 vCPUs (AMD EPYC, Intel Xeon).", "r²SCAN relaxation in VASP (64 atoms): 63 s on 16 vCPUs (AMD EPYC).", "r²SCAN force constants in VASP (64 atoms): 888 s on 16 vCPUs (AMD EPYC).", "the change in the force constants, and the supercell's stability, 4 runs: 1 to 2 s each on 4 vCPUs (AMD EPYC, Intel Xeon).", "r²SCAN force constants in VASP, 2 runs (216 atoms): 1,365 to 1,427 s each on 32 vCPUs (AMD EPYC, Intel Xeon).", "the T-matrix, and the Boltzmann equation in phono3py, 3 runs: 283 to 386 s each on 16 vCPUs (AMD EPYC, Intel Xeon).", "the scattering's phase shifts, for any resonances, 3 runs: 82 to 106 s each on 16 vCPUs (AMD EPYC, Intel Xeon).", "HSE06 relaxation in VASP (64 atoms): 488 s on 16 vCPUs (AMD EPYC).", "HSE06 force constants in VASP (64 atoms): 1,862 s on 16 vCPUs (Intel Xeon).", "PBEsol relaxation in VASP, 2 runs (64 atoms): 117 to 227 s each on 16 vCPUs (AMD EPYC, Intel Xeon).", "PBEsol force constants in VASP (64 atoms): 183 s on 16 vCPUs (AMD EPYC)."]}